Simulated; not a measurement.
{"formula": "C7H6BrCl", "space_group": "Pna2_1", "property": "electric field gradients and quadrupole couplings", "method": {"name": "r²SCAN+rVV10", "program": "dft", "known_error": "In our tests on 74 crystals, 83 quadrupole couplings of various elements lay typically 10% from the measured ones, and within 25% four times in five, though small ones can be far off."}, "notes": ["The gradients are for atoms at rest. Vzz is the tensor's principal value of largest size. A coupling is the size of eQVzz/h, for the isotope's tabulated quadrupole moment Q (Stone, IAEA, INDC(NDS)-0833, 2021). A site's number counts its element's sites in the structure's order.", "Our tests had no ²H. Where water or a CH₃, NH₃ or NH₄ group turns, a measured coupling is an average, and can be far smaller.", "The remaining notes are on the crystal's structure and ground state.", "In a crystal of molecules, the gap in r²SCAN+rVV10 was typically 35 to 45% narrower than by G₀W₀ in our tests."], "values": {"sites": {"C1": {"Vzz_1e21_V_per_m2": 4.99, "asymmetry": 0.18}, "C2": {"Vzz_1e21_V_per_m2": -3.54, "asymmetry": 0.59}, "C3": {"Vzz_1e21_V_per_m2": 2.59, "asymmetry": 0.22}, "C4": {"Vzz_1e21_V_per_m2": 2.58, "asymmetry": 0.21}, "C5": {"Vzz_1e21_V_per_m2": 2.29, "asymmetry": 0.57}, "C6": {"Vzz_1e21_V_per_m2": 3.02, "asymmetry": 0.05}, "C7": {"Vzz_1e21_V_per_m2": 3.05, "asymmetry": 0.04}, "H1": {"Vzz_1e21_V_per_m2": 2.78, "asymmetry": 0.04, "isotope": "2H", "quadrupole_coupling_size_MHz": 0.192, "highest_NQR_line_MHz": 0.146}, "H2": {"Vzz_1e21_V_per_m2": 2.73, "asymmetry": 0.04, "isotope": "2H", "quadrupole_coupling_size_MHz": 0.189, "highest_NQR_line_MHz": 0.144}, "H3": {"Vzz_1e21_V_per_m2": 2.86, "asymmetry": 0.06, "isotope": "2H", "quadrupole_coupling_size_MHz": 0.197, "highest_NQR_line_MHz": 0.151}, "H4": {"Vzz_1e21_V_per_m2": 2.89, "asymmetry": 0.07, "isotope": "2H", "quadrupole_coupling_size_MHz": 0.2, "highest_NQR_line_MHz": 0.153}, "H5": {"Vzz_1e21_V_per_m2": 2.83, "asymmetry": 0.06, "isotope": "2H", "quadrupole_coupling_size_MHz": 0.196, "highest_NQR_line_MHz": 0.15}, "H6": {"Vzz_1e21_V_per_m2": 2.84, "asymmetry": 0.06, "isotope": "2H", "quadrupole_coupling_size_MHz": 0.196, "highest_NQR_line_MHz": 0.15}, "Br": {"Vzz_1e21_V_per_m2": 72.8, "asymmetry": 0.08, "isotope": "79Br", "quadrupole_coupling_size_MHz": 543, "highest_NQR_line_MHz": 272}, "Cl": {"Vzz_1e21_V_per_m2": 33.9, "asymmetry": 0.03, "Vzz_axis": "towards a neighbouring C", "isotope": "35Cl", "quadrupole_coupling_size_MHz": 66.9, "highest_NQR_line_MHz": 33.5}}}, "structure": {"cell": {"a": 9.464, "b": 17.8, "c": 4.261}, "sites": [["C", "4a", 0.052, 0.1136, 0], ["C", "4a", 0.0786, 0.6336, 0.0617], ["C", "4a", 0.1238, 0.5627, 0.9713], ["C", "4a", 0.1531, 0.698, 0.9829], ["C", "4a", 0.1791, 0.1205, 0.2024], ["C", "4a", 0.2253, 0.1909, 0.3028], ["C", "4a", 0.2452, 0.5566, 0.7902], ["H", "4a", 0.0345, 0.1633, 0.8572], ["H", "4a", 0.0547, 0.0637, 0.8523], ["H", "4a", 0.0651, 0.513, 0.0375], ["H", "4a", 0.117, 0.753, 0.0558], ["H", "4a", 0.1669, 0.2409, 0.2374], ["H", "4a", 0.2198, 0.0015, 0.2144], ["Br", "4a", 0.0932, 0.3577, 0.7893], ["Cl", "4a", 0.1093, 0.8961, 0.736]], "relaxed_in": "r²SCAN+rVV10", "starting_structure": "a measured one from the Crystallography Open Database"}, "ground_state": {"method": "r²SCAN+rVV10", "program": "dft", "energy_above_hull_meV_per_atom": 147, "magnetic_order": "none"}, "notes_on_the_results": {"notes": ["Among the atoms of Cl, Vzz lies along 4 different directions.", "By Löwdin's projections, Cl's p orbital along the axis of Vzz holds 1.31 electrons, and the two across it 1.96 each on average. These counts move charge from anions to cations, so they compare only between sites with like neighbours, and to about 0.03 electron. In our tests such counts followed large changes of a gradient, but not always those of about 10%.", "The remaining notes are on the crystal's structure and ground state.", "Its volume ends 6% smaller than in the measured structure from which it began. The calculation leaves out thermal and zero-point expansion."]}, "run_times": {"this_property": ["r²SCAN+rVV10 single point with electric field gradients (60 atoms, 72 k-points): 31 s on 16 vCPUs (Intel Xeon).", "r²SCAN+rVV10 single point (60 atoms, 72 k-points): 46 s on 16 vCPUs (AMD EPYC).", "Together these used 21 vCPU-minutes."]}}